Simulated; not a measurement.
{"molecule": "WH5", "what": "How tungsten pentahydride ionises, takes up an electron and breaks into ions, in the gas", "formula": "H5W", "about": "Each species is calculated as one molecule in vacuum, in its lowest form found. Molecules are chosen to fill series, and some have never been made.", "series": ["The ions of MH5, in the gas", "The ions of WX5, in the gas", "The ions of WHₙ, in the gas", "The ions of WH₅₋ₙFₙ, in the gas", "The ions of WH₅₋ₙClₙ, in the gas", "Ions by the loss of H from MH5, in the gas", "Ions by the loss of X from WX5, in the gas", "Ions by the loss of H from WHₙ, in the gas", "Ions by the loss of H from WH₅₋ₙFₙ, in the gas", "Ions by the loss of H from WH₅₋ₙClₙ, in the gas"], "method": {"program": "PySCF 2.15.1, with density fitting. Our own code converges most of its orbitals, by direct minimisation, moves the atoms, and does some of its sums in a faster order.", "structures": "Relaxed in ωB97X-D3(BJ) and def2-TZVP (def2-SVP on C and H past 12 atoms), with core potentials beyond Kr, and with diffuse s and p functions for an anion. Differences of its forces gave the harmonic vibrations. Hirshfeld's charges and spins rest on spherical, spin-restricted Hartree–Fock atoms in their ground configurations, with fractional fillings.", "search": "A neutral's shapes, conformers and spins were searched with the learned potential OrbMol-v2, and then with DFT. Each ion was relaxed in its likely spins, first in def2-SVP, from the neutral's structure, from forms that the potential proposed and, with up to 8 atoms, from stretched and bent ones. It's the lowest form that any start reached, even if its bonds changed. Other isomers weren't searched for, and may lie lower.", "energies": "Differences of single points on those structures, with all electrons and scalar relativity (X2C), in x2c-TZVPPall with diffuse s, p and d functions (on H, x2c-TZVPall with a diffuse s). Each electronic state is the lowest found in ωB97X-D3(BJ), and the other methods start from it. Open shells are unrestricted, and so is a singlet where that was found to lower it. The main method is ωB97M-V, whose VV10 term is added after convergence, and B2GP-PLYP is a double hybrid. Each species has the spin that is lowest in ωB97M-V, unless all three other functionals put another lower. PBE0, and r²SCAN more so, tend to spread a hole or an extra electron too widely, which makes such ions too stable. An anion counts only if it holds its electron, in ωB97M-V and at its own structure, since the energy of one that doesn't depends on the basis.", "CCSD(T)": "On BHandHLYP's determinant of the same state, in x2c-QZVPPall with diffuse s to f functions (on H, x2c-TZVPPall with diffuse s and p). The empty orbitals are cut to the natural ones with fillings over about 10⁻⁴, and MP2 adds the rest. The valence is correlated, with the outer core of groups 1 to 12 and the filled d shell of groups 13 and 14. It isn't extrapolated to a complete basis.", "shared_terms": "Every method's value includes the same spin–orbit shift, from two-component X2C with Boettger's screening, in a split-valence basis, with 30% exact and 70% non-collinear Slater exchange, whose spin part is scaled where a transition metal's spin would otherwise change. In tests that scaling itself lowered a state by up to 0.14 eV (2% of an ionisation energy), and which states had it isn't recorded. The shift can also miss much of a degenerate level's lowering, which matters most in small radicals of heavy metals. Adiabatic values and thresholds are for 0 K, with the same unscaled zero-point energies. Vertical ones have none. An affinity is positive where the anion lies below the neutral.", "neutrals_whose_search_was_refined_in_PBE0-D3(BJ)_in_dft": ["WH5", "WH4"]}, "checks_against_measurements": ["On 24 measured vertical ionisation energies of transition metals' compounds (d⁰ and d¹⁰ halides and oxides, metallocenes and two carbonyls), ωB97M-V is off by a mean of 0.22 eV (2.3%), which passes the limit of 5% that was set beforehand, as do its trends. It had no case like this one, so this counts as unchecked.", "On 23 measured adiabatic ionisation energies of transition metals' compounds (small oxides, carbonyls, Cp compounds and three monofluorides), ωB97M-V is off by a mean of 0.22 eV (2.9%), which passes the limit of 5% that was set beforehand, as do its trends. It had no case like this one, so this counts as unchecked.", "On 36 measured adiabatic electron affinities of transition metals' compounds (mostly oxides and carbonyls, with only two halides), ωB97M-V is off by a mean of 0.20 eV (9.8%), which passes the limit of 12% that was set beforehand, as do its trends. It had no case like this one, so this counts as unchecked.", "On 14 measured vertical detachment energies (two thirds of them of metal halides' closed-shell anions), ωB97M-V is off by a mean of 0.13 eV (2.7%), but that is too few to judge. It gave no value for 1 more. Its mean signed error is -2.0%, and its largest is 0.22 eV. Its differences between related molecules are 17% off, and 5 of the 5 that are clearly not zero have the right sign. The other methods' mean errors are PBE0-D3(BJ) 11.1% on 14, r²SCAN-D4 15.0% on 14, B2GP-PLYP-D3(BJ) 5.4% on 14, CCSD(T) 1.2% on 14.", "On 16 measured thresholds of dissociative ionisation (of halomethanes, three hydrides and three carbonyls), ωB97M-V is off by a mean of 0.25 eV (2.1%), which passes the limit of 3% that was set beforehand, as do its trends. It had no case like this one, so this counts as unchecked.", "Vertical affinities and the other thresholds have no check of their own."], "check_of_the_search": "120 of these molecules, of up to 25 atoms, were drawn at random and calculated again from other starts, with twice the search. Of 63 main-group ones, 59 kept their ionisation energies and adiabatic affinity within 0.05 eV (about 0.5% of an ionisation energy), and in 1 a value changed by over 0.2 eV or only one search found the ion. Of 57 with a transition metal, 54 kept their ionisation energies and adiabatic affinity within 0.05 eV (about 0.5% of an ionisation energy), and in none a value changed by over 0.2 eV or only one search found the ion.", "check_in_a_second_code": "Psi4 1.11 repeated ωB97M-V's single points for 56 small molecules drawn at random, from its own first guess and with no search for the electronic state. Of 99 adiabatic ionisation energies and affinities, 88 agree within 0.02 eV (about 0.2% of an ionisation energy, or 1% of an affinity), and 9 differ by over 0.1 eV. In 8 of those Psi4's total energies are the higher, as they would be if it stopped in a higher state. The median difference is 0.3 meV. ", "ionisation": {"vertical_ionisation_energy": {"eV": {"ωB97M-V": 8.73, "PBE0-D3(BJ)": 8.76, "r²SCAN-D4": 8.79, "B2GP-PLYP-D3(BJ)": 8.72, "CCSD(T)": 8.72}, "agreement": "They agree on its sign, and span 0.07 eV (1% of ωB97M-V's).", "of_which_eV": {"spin–orbit": -0.01}}, "adiabatic_ionisation_energy": {"the_ion_is": "rearranged", "eV": {"ωB97M-V": 8.51, "PBE0-D3(BJ)": 8.49, "r²SCAN-D4": 8.57, "B2GP-PLYP-D3(BJ)": 8.53, "CCSD(T)": 8.54}, "agreement": "They agree on its sign, and span 0.08 eV (1% of ωB97M-V's).", "of_which_eV": {"zero-point": 0.04, "spin–orbit": 0.03}}, "the_ion's_relaxation_from_the_neutral's_structure_in_ωB97M-V_eV": -0.3, "the_orbital_that_is_emptied_in_ωB97M-V": {"percent_on": {"W 5d": 97}, "rms_radius_Å": 1.2, "without_that_electron_it_is_a": "singlet"}, "notes": ["WH5⁺ has 1 new H–H contact at a bonding distance (0.83 Å).", "A spectrum is unlikely to show the adiabatic value, since that form is so unlike the neutral, and a barrier may lie between them.", "In the search's def2-SVP, the lowest form with the neutral's bonds is a singlet 0.2 eV higher, which may not be a minimum."]}, "attachment": {"vertical_electron_affinity": {"eV": {"ωB97M-V": 0.96, "PBE0-D3(BJ)": 0.94, "r²SCAN-D4": 0.94, "B2GP-PLYP-D3(BJ)": 0.88, "CCSD(T)": 0.96}, "agreement": "They agree on its sign, and span 0.08 eV (8% of ωB97M-V's).", "of_which_eV": {"spin–orbit": 0.06}}, "adiabatic_electron_affinity": {"eV": {"ωB97M-V": 1.49, "PBE0-D3(BJ)": 1.33, "r²SCAN-D4": 1.3, "B2GP-PLYP-D3(BJ)": 1.3, "CCSD(T)": 1.41}, "agreement": "They agree on its sign, and span 0.19 eV (13% of ωB97M-V's).", "of_which_eV": {"zero-point": 0.22, "spin–orbit": -0.03}}, "anion's_vertical_detachment_energy": {"eV": {"ωB97M-V": 2.67, "PBE0-D3(BJ)": 2.67, "r²SCAN-D4": 2.71, "B2GP-PLYP-D3(BJ)": 2.6, "CCSD(T)": 2.65}, "agreement": "They agree on its sign, and span 0.11 eV (4% of ωB97M-V's).", "of_which_eV": {"spin–orbit": -0.07}}, "the_ion's_relaxation_from_the_neutral's_structure_in_ωB97M-V_eV": -0.41, "the_extra_electron's_orbital_in_the_relaxed_anion_in_ωB97M-V": {"percent_on": {"W 5d": 98}, "rms_radius_Å": 1.3, "without_that_electron_it_is_a": "doublet"}}, "breaking": {"a_threshold_is": "The least energy that an electron has to bring, for two parts at rest in their lowest forms. An ion can appear later than that, since no barrier or rate of breaking is calculated, and attachment happens only at the molecule's resonances, which aren't calculated either. A negative threshold means that the step gives out energy. To break a bond into neutrals or an ion pair, an electron usually has to excite the molecule first, which can take several eV more than the energy given. Only the breaks that are listed were calculated, and another, such as one within a ligand or the loss of H2 or HX, may need less.", "breaks": [{"parts": [{"species": "WH4", "name": "tungsten tetrahydride", "spins": {"WH4": "triplet", "WH4⁺": "doublet", "WH4⁻": "quartet"}, "in_ωB97M-V_eV": {"adiabatic ionisation energy": 8.9, "adiabatic electron affinity": 0.96}}, {"species": "H", "name": "hydrogen atom", "spins": {"H": "doublet", "H⁺": "singlet", "H⁻": "singlet"}, "in_ωB97M-V_eV": {"adiabatic ionisation energy": 13.45, "adiabatic electron affinity": 0.76}}], "thresholds": [{"bond dissociation energy at 0 K": "WH5 → WH4 + H", "eV": {"ωB97M-V": 2.28, "PBE0-D3(BJ)": 2.28, "r²SCAN-D4": 2.33, "B2GP-PLYP-D3(BJ)": 2.29, "CCSD(T)": 2.37}, "agreement": "They agree on its sign, and span 0.09 eV (4% of ωB97M-V's).", "of_which_eV": {"zero-point": -0.26, "spin–orbit": 0.02}}, {"dissociative ionisation": "e⁻ + WH5 → WH4⁺ + H + 2 e⁻", "eV": {"ωB97M-V": 11.18, "PBE0-D3(BJ)": 11.21, "r²SCAN-D4": 11.34, "B2GP-PLYP-D3(BJ)": 11.17, "CCSD(T)": 11.27}, "agreement": "They agree on its sign, and span 0.17 eV (2% of ωB97M-V's).", "of_which_eV": {"zero-point": -0.22, "spin–orbit": -0.01}, "dissociation_energy_of_WH5⁺_into_these_in_ωB97M-V_eV": 2.67}, {"dissociative ionisation": "e⁻ + WH5 → WH4 + H⁺ + 2 e⁻", "eV": {"ωB97M-V": 15.73, "PBE0-D3(BJ)": 15.91, "r²SCAN-D4": 15.94, "B2GP-PLYP-D3(BJ)": 15.87, "CCSD(T)": 15.97}, "agreement": "They agree on its sign, and span 0.24 eV (2% of ωB97M-V's).", "of_which_eV": {"zero-point": -0.26, "spin–orbit": 0.02}, "dissociation_energy_of_WH5⁺_into_these_in_ωB97M-V_eV": 7.21}, {"dissociative attachment": "e⁻ + WH5 → WH4⁻ + H", "eV": {"ωB97M-V": 1.32, "PBE0-D3(BJ)": 1.32, "r²SCAN-D4": 1.45, "B2GP-PLYP-D3(BJ)": 1.41, "CCSD(T)": 1.35}, "agreement": "They agree on its sign, and span 0.13 eV (10% of ωB97M-V's).", "of_which_eV": {"zero-point": -0.39, "spin–orbit": 0.03}, "dissociation_energy_of_WH5⁻_into_these_in_ωB97M-V_eV": 2.81}, {"dissociative attachment": "e⁻ + WH5 → WH4 + H⁻", "eV": {"ωB97M-V": 1.51, "PBE0-D3(BJ)": 1.69, "r²SCAN-D4": 1.65, "B2GP-PLYP-D3(BJ)": 1.78, "CCSD(T)": 1.65}, "agreement": "They agree on its sign, and span 0.27 eV (18% of ωB97M-V's).", "of_which_eV": {"zero-point": -0.26, "spin–orbit": 0.02}, "dissociation_energy_of_WH5⁻_into_these_in_ωB97M-V_eV": 3.0}, {"ion pair": "e⁻ + WH5 → WH4⁺ + H⁻ + e⁻", "eV": {"ωB97M-V": 10.42, "PBE0-D3(BJ)": 10.63, "r²SCAN-D4": 10.66, "B2GP-PLYP-D3(BJ)": 10.66, "CCSD(T)": 10.55}, "agreement": "They agree on its sign, and span 0.24 eV (2% of ωB97M-V's).", "of_which_eV": {"zero-point": -0.22, "spin–orbit": -0.01}}]}], "notes": ["In ωB97M-V the lowest dissociative ionisation here is e⁻ + WH5 → WH4⁺ + H + 2 e⁻, at 11.18 eV. It's the lowest in the other methods too.", "In ωB97M-V the lowest dissociative attachment here is e⁻ + WH5 → WH4⁻ + H, at 1.32 eV. It's the lowest in the other methods too."]}, "structures": [{"species": "WH5", "spin": "doublet", "⟨S²⟩_in_ωB97M-V": 0.76, "in_ωB97X-D3(BJ)": {"parts": [{"part": "W", "count": 1, "Hirshfeld_charge_e": 0.45, "Hirshfeld_spin": 0.96}, {"part": "H", "count": 2, "distances_Å": {"W–H": 1.699}, "Hirshfeld_charge_e": -0.1, "Hirshfeld_spin": 0.01}, {"part": "H", "count": 2, "distances_Å": {"W–H": 1.671}, "Hirshfeld_charge_e": -0.07, "Hirshfeld_spin": 0.01}, {"part": "H", "count": 1, "distances_Å": {"W–H": 1.726}, "Hirshfeld_charge_e": -0.11, "Hirshfeld_spin": 0.01}], "angles_degrees": {"H–W–H": [61, 72, 110, 114, 116, 122]}, "zero_point_energy_eV": 0.953, "harmonic_wavenumbers_cm⁻¹": "281 495 732 803 912 915 1011 1982 2008 2034 2088 2112", "atoms_Å": "W 0.000 0.000 0.000; H -0.833 -0.920 -1.160; H 0.960 -0.090 -1.364; H 0.931 1.321 -0.426; H -0.881 1.400 0.385; H 0.548 -0.899 1.368"}}, {"species": "WH5⁺", "spin": "triplet", "⟨S²⟩_in_ωB97M-V": 2.01, "spins_relaxed": ["singlet", "triplet"], "electronic_energies_of_other_low_spins_over_this_one_eV": {"singlet": {"ωB97M-V": 0.18, "PBE0-D3(BJ)": 0.25, "r²SCAN-D4": 0.24, "B2GP-PLYP-D3(BJ)": 0.16}}, "starts_relaxed": {"by the learned potential": 40, "by DFT": 18}, "in_ωB97X-D3(BJ)": {"parts": [{"part": "W", "count": 1, "Hirshfeld_charge_e": 0.86, "Hirshfeld_spin": 1.86}, {"part": "H", "count": 3, "distances_Å": {"W–H": 1.672}, "Hirshfeld_charge_e": -0.04, "Hirshfeld_spin": 0.02}, {"part": "H", "count": 2, "distances_Å": {"W–H": 1.839}, "Hirshfeld_charge_e": 0.11, "Hirshfeld_spin": 0.04}], "angles_degrees": {"H–W–H": [26, 59, 82, 110, 118]}, "zero_point_energy_eV": 0.991, "harmonic_wavenumbers_cm⁻¹": "223 402 482 746 788 912 1163 1730 2105 2107 2130 3198", "atoms_Å": "W 0.000 0.000 0.000; H 1.089 -1.253 -0.201; H 1.510 0.884 0.564; H 1.510 1.017 -0.258; H 0.115 1.079 -1.280; H 0.113 0.624 1.554"}}, {"species": "WH5⁻", "spin": "triplet", "⟨S²⟩_in_ωB97M-V": 2.02, "spins_relaxed": ["singlet", "triplet"], "electronic_energies_of_other_low_spins_over_this_one_eV": {"singlet": {"ωB97M-V": 0.31, "PBE0-D3(BJ)": 0.25, "r²SCAN-D4": 0.2, "B2GP-PLYP-D3(BJ)": 0.24, "note": "This is a mixture of spins (⟨S²⟩ is 0.90 in ωB97M-V), so the pure singlet's gap may differ much. It's probably about twice as large."}}, "starts_relaxed": {"by the learned potential": 40, "by DFT": 17}, "in_ωB97X-D3(BJ)": {"parts": [{"part": "W", "count": 1, "Hirshfeld_charge_e": -0.01, "Hirshfeld_spin": 1.87}, {"part": "H", "count": 3, "distances_Å": {"W–H": 1.733}, "Hirshfeld_charge_e": -0.17, "Hirshfeld_spin": 0.02}, {"part": "H", "count": 1, "distances_Å": {"W–H": 1.873}, "Hirshfeld_charge_e": -0.26, "Hirshfeld_spin": 0.03}, {"part": "H", "count": 1, "distances_Å": {"W–H": 1.795}, "Hirshfeld_charge_e": -0.22, "Hirshfeld_spin": 0.03}], "angles_degrees": {"H–W–H": [78, 79, 80, 99, 101, 104, 116, 117, 176]}, "zero_point_energy_eV": 0.734, "harmonic_wavenumbers_cm⁻¹": "13i 68 379 554 582 731 732 1420 1726 1860 1866 1923", "atoms_Å": "W 0.000 0.000 0.000; H -1.114 -1.326 -0.065; H 0.669 -0.114 -1.746; H -0.695 1.590 0.074; H -0.646 -0.011 1.675; H 1.455 -0.235 0.914"}}], "run_times": ["ωB97X-D3(BJ) relaxations of a neutral species, with its vibrations, and its single points in four functionals and with spin–orbit coupling, and its ions at that structure, its Hartree–Fock orbitals and its dipole in small fields, in PySCF, 3 runs (1 to 6 atoms): 6 to 365 s each on 4 vCPUs (AMD EPYC).", "CCSD(T) in a quadruple-zeta basis, in PySCF, 9 runs (1 to 6 atoms): 4 to 176 s each on 4 vCPUs (AMD EPYC).", "search over the ions' shapes, conformers and spins, with the learned potential OrbMol-v2, 2 runs (5 to 6 atoms): 34 to 41 s each on 4 vCPUs (AMD EPYC).", "ωB97X-D3(BJ) relaxations of a cation, with its vibrations, and its single points in four functionals and with spin–orbit coupling, in PySCF, 3 runs (1 to 6 atoms): 4 to 467 s each on 4 vCPUs (AMD EPYC).", "ωB97X-D3(BJ) relaxations of an anion, with its vibrations, and its single points in four functionals and with spin–orbit coupling, in PySCF, 3 runs (1 to 6 atoms): 4 to 461 s each on 4 vCPUs (AMD EPYC)."]}